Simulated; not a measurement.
{"formula": "Sr3Al8", "space_group": "Immm", "property": "electric field gradients and quadrupole couplings", "method": {"name": "r²SCAN", "program": "dft", "known_error": "In our tests on 74 crystals, 83 quadrupole couplings of various elements lay typically 10% from the measured ones, and within 25% four times in five, though small ones can be far off."}, "notes": ["The gradients are for atoms at rest. Vzz is the tensor's principal value of largest size. A coupling is the size of eQVzz/h, for the isotope's tabulated quadrupole moment Q (Stone, IAEA, INDC(NDS)-0833, 2021). A site's number counts its element's sites in the structure's order."], "caution": "Some of these results are doubtful; see the notes after them.", "values": {"sites": {"Sr1": {"Vzz_1e21_V_per_m2": 1.15, "asymmetry": 0.21, "isotope": "87Sr", "quadrupole_coupling_size_MHz": 8.49, "highest_NQR_line_MHz": 1.41}, "Sr2": {"Vzz_1e21_V_per_m2": -0.71, "asymmetry": 0.87, "isotope": "87Sr", "quadrupole_coupling_size_MHz": 5.24, "highest_NQR_line_MHz": 0.816}, "Al1": {"Vzz_1e21_V_per_m2": -2.05, "asymmetry": 0.14, "Vzz_axis": "along c", "isotope": "27Al", "quadrupole_coupling_size_MHz": 7.26, "highest_NQR_line_MHz": 2.17}, "Al2": {"Vzz_1e21_V_per_m2": 2.69, "asymmetry": 0.18, "Vzz_axis": "along a", "isotope": "27Al", "quadrupole_coupling_size_MHz": 9.52, "highest_NQR_line_MHz": 2.84}, "Al3": {"Vzz_1e21_V_per_m2": 2.52, "asymmetry": 0.21, "Vzz_axis": "along a", "isotope": "27Al", "quadrupole_coupling_size_MHz": 8.95, "highest_NQR_line_MHz": 2.66}, "Al4": {"Vzz_1e21_V_per_m2": -0.85, "asymmetry": 0.41, "Vzz_axis": "along c (towards a neighbouring Al)", "isotope": "27Al", "quadrupole_coupling_size_MHz": 3.03, "highest_NQR_line_MHz": 0.88}}}, "structure": {"cell": {"a": 4.46, "b": 4.542, "c": 27.086}, "sites": [["Sr", "2a", 0, 0, 0], ["Sr", "4j", 0.5, 0, 0.3509], ["Al", "4i", 0, 0, 0.2507], ["Al", "4i", 0, 0, 0.4512], ["Al", "4j", 0.5, 0, 0.0964], ["Al", "4j", 0.5, 0, 0.1938]], "relaxed_in": "r²SCAN", "starting_structure": "a calculated one from the Open Quantum Materials Database"}, "ground_state": {"method": "r²SCAN", "program": "dft", "energy_above_hull_meV_per_atom": 19, "magnetic_order": "none"}, "notes_on_the_results": {"notes": ["By Löwdin's projections, Al1's p orbital along the axis of Vzz holds 0.80 electrons, and the two across it 0.64 each on average; Al2's p orbital along the axis of Vzz holds 0.74 electrons, and the two across it 0.78 each on average; Al3's p orbital along the axis of Vzz holds 0.74 electrons, and the two across it 0.78 each on average. These counts move charge from anions to cations, so they compare only between sites with like neighbours, and to about 0.03 electron. In our tests an imbalance of under 0.2 electron followed the gradient poorly.", "At Sr1 and Sr2, a coarser mesh of k-points may change the gradient by up to a quarter, or by 0.04 × 10²¹ V/m² where it is small.", "Where the asymmetry is near 1, Vzz's sign and axis say little."]}, "run_times": {"this_property": ["r²SCAN single point with electric field gradients (11 atoms, 675 k-points): 10 s on 16 vCPUs (AMD EPYC).", "r²SCAN single point with electric field gradients (11 atoms, 324 k-points): 17 s on 4 vCPUs (AMD EPYC).", "r²SCAN single point (11 atoms, 324 k-points): 23 s on 4 vCPUs (AMD EPYC).", "Together these used 5.3 vCPU-minutes."]}}